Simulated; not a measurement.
{"material": "amorphous Al₁O₀.₃₃N₀.₇₈ on InAs", "family": "amorphous insulators on silicon, germanium and other cubic channels", "design": {"channel": "InAs", "host": "Al", "guest": null, "share": 0.2, "nitrogen": 0.7}, "what": "one periodic stack of amorphous Al₁O₀.₃₃N₀.₇₈ and InAs(001), with two interfaces", "formula": "Al99In48As40N83O36", "method": "A stack is periodic, with two abrupt interfaces on InAs(001), and has no native oxide, interlayer, hydrogen or fixed charge. Both of the channel's faces end in In. The insulator has just enough extra anions to take the electrons of the faces' cut bonds. The insulator was melted and quenched between the faces by the learned potential PET-MAD, with every mass set to 25 u, under restraints that keep the channel whole, its back bonds free of anions, the anions apart and the film unpolarised. Then r²SCAN relaxed it for up to about eight steps at one k-point, with the channel's inner planes held, and lined up the two sides by the potentials at their atoms. The insulator's edges are medians over 6 cells of the glass alone, which PET-MAD quenched and r²SCAN relaxed. They are from PBE0 with 1/ε∞ of exact exchange, in one snapshot of PET-MAD's zero-point and 300 K vibrations. The channel's edges are HSE06's at r²SCAN's lattice, with the valence edge raised as spin–orbit coupling raises r²SCAN's. The code is our DFT code, but for the channel's lattice and spin–orbit shift and the glass's ε∞, which are VASP's.", "check_against_measurements": {"summary": "This method failed its check, against internal photoemission from one group on 12 channels and photoemission from seven groups on silicon. Between channels, a change in the insulator's conduction edge over the channel's valence edge was 0.68 eV off (root mean square), where 0.5 was allowed and predicting no change gives 0.70. A change of insulator was 0.69 eV off for electrons, against 0.64, and 0.87 for holes, against 0.92. Without silica, both were about twice as far off as predicting no change. Against internal photoemission, the conduction edges of insulators other than silica lay 0.5 eV too low on silicon, on average, and 0.5 eV too high on germanium. Barriers for holes were 0.7 eV too high on average, and Al₂O₃'s and HfO₂'s on silicon 0.9 to 2.3 eV too high. Nine of the alloy channels weren't compared, SiGe among them. The channel's gap, which the barrier for electrons subtracts, is unchecked, as are the density, the permittivity and the bonds.", "properties": {}}, "caveats": ["The potential feels no long-range field, and it sets where the ions near the interface end up, and so the interface's dipole. Melting eight pairs again in r²SCAN moved their mean barriers by up to 0.7 eV, and the standard errors leave that out.", "A stack has a gap if r²SCAN gives it over 0.3 eV at its one k-point. The others are averaged in, and the mean is unsound if they are the majority.", "By our own rule, a cell is partly crystallised if its cations' strongest Bragg peak is over half a perfect crystal's. Glassy ones have 0.15 to 0.4 of it, and some lie between.", "The hybrid's gaps of these glasses can miss those of real films by about 2 eV either way. Silica's is 9.9 eV against a measured 8.9 (Afanas'ev and Stesmans, 2000)."], "this_stack": {"electron_barrier_ev": 2.799, "hole_barrier_ev": 1.329, "r2scan_gap_at_one_k_point_ev": 0.032}, "mean_of_all_stacks": {"electron_barrier_ev": 2.73, "hole_barrier_ev": 1.398, "percent_with_a_gap": 70.0}, "partly_crystallised": false, "strongest_bragg_peak_of_the_cations": 0.216, "mean_atom_of_the_channel_faces": {"bonds_to_insulator_anions": 1.812, "bonds_to_insulator_cations": 0.5, "bonds_along_the_face": 0.125, "share_with_under_four_bonds": 0.188}, "largest_force_left_ev_angstrom": 0.041, "quench_ps": 13.8, "structure_from_learned_potential": {"lattice_angstrom": [[12.219, 0.0, 0.0], [0.0, 12.219, 0.0], [0.0, 0.0, 35.258]], "sites_fractional": [["In", 0.0021, 0.9847, 0.4273], ["In", 0.1972, 0.2436, 0.4403], ["In", 0.0133, 0.5298, 0.4334], ["In", 0.2744, 0.725, 0.432], ["In", 0.5174, 0.0482, 0.4362], ["In", 0.7928, 0.2276, 0.4406], ["In", 0.5202, 0.4746, 0.4445], ["In", 0.7793, 0.7935, 0.4346], ["As", 0.1182, 0.3842, 0.3891], ["As", 0.3645, 0.1482, 0.3956], ["As", 0.1421, 0.8626, 0.3897], ["As", 0.4039, 0.607, 0.3916], ["As", 0.6471, 0.3612, 0.3972], ["As", 0.8911, 0.1232, 0.3856], ["As", 0.6221, 0.892, 0.3945], ["As", 0.8809, 0.6476, 0.3899], ["In", 0.0065, 0.2575, 0.3439], ["In", 0.2556, 0.0063, 0.3482], ["In", 0.0066, 0.7563, 0.3444], ["In", 0.2575, 0.5025, 0.3474], ["In", 0.5052, 0.2589, 0.3489], ["In", 0.7491, 0.0006, 0.3464], ["In", 0.5073, 0.7548, 0.3483], ["In", 0.7531, 0.5049, 0.3499], ["As", 0.125, 0.125, 0.3032], ["As", 0.375, 0.375, 0.3032], ["As", 0.125, 0.625, 0.3032], ["As", 0.375, 0.875, 0.3032], ["As", 0.625, 0.125, 0.3032], ["As", 0.875, 0.375, 0.3032], ["As", 0.625, 0.625, 0.3032], ["As", 0.875, 0.875, 0.3032], ["In", 0.0, 0.0, 0.2599], ["In", 0.25, 0.25, 0.2599], ["In", 0.0, 0.5, 0.2599], ["In", 0.25, 0.75, 0.2599], ["In", 0.5, 0.0, 0.2599], ["In", 0.75, 0.25, 0.2599], ["In", 0.5, 0.5, 0.2599], ["In", 0.75, 0.75, 0.2599], ["As", 0.125, 0.375, 0.2166], ["As", 0.375, 0.125, 0.2166], ["As", 0.125, 0.875, 0.2166], ["As", 0.375, 0.625, 0.2166], ["As", 0.625, 0.375, 0.2166], ["As", 0.875, 0.125, 0.2166], ["As", 0.625, 0.875, 0.2166], ["As", 0.875, 0.625, 0.2166], ["In", 0.0, 0.25, 0.1733], ["In", 0.25, 0.0, 0.1733], ["In", 0.0, 0.75, 0.1733], ["In", 0.25, 0.5, 0.1733], ["In", 0.5, 0.25, 0.1733], ["In", 0.75, 0.0, 0.1733], ["In", 0.5, 0.75, 0.1733], ["In", 0.75, 0.5, 0.1733], ["As", 0.125, 0.125, 0.13], ["As", 0.375, 0.375, 0.13], ["As", 0.125, 0.625, 0.13], ["As", 0.375, 0.875, 0.13], ["As", 0.625, 0.125, 0.13], ["As", 0.875, 0.375, 0.13], ["As", 0.625, 0.625, 0.13], ["As", 0.875, 0.875, 0.13], ["In", 0.0059, 0.993, 0.0888], ["In", 0.262, 0.2522, 0.0832], ["In", 0.998, 0.5036, 0.087], ["In", 0.2457, 0.7566, 0.0855], ["In", 0.4987, 0.0031, 0.0844], ["In", 0.7507, 0.2477, 0.0874], ["In", 0.5007, 0.4958, 0.0864], ["In", 0.7537, 0.7442, 0.0859], ["As", 0.14, 0.4008, 0.041], ["As", 0.3831, 0.1273, 0.0348], ["As", 0.1214, 0.8828, 0.0386], ["As", 0.3767, 0.6261, 0.0434], ["As", 0.6211, 0.3649, 0.0428], ["As", 0.8911, 0.1291, 0.0497], ["As", 0.6346, 0.879, 0.0425], ["As", 0.8792, 0.6232, 0.0417], ["In", 0.0124, 0.2624, 0.0061], ["In", 0.1822, 0.079, 0.0049], ["In", 0.9653, 0.7914, 0.9945], ["In", 0.205, 0.5784, 1.0], ["In", 0.5423, 0.2304, 0.9897], ["In", 0.7731, 0.0082, 0.0038], ["In", 0.4963, 0.7591, 0.0027], ["In", 0.7746, 0.4627, 0.0045], ["N", 0.2385, 0.8202, 0.4838], ["Al", 0.6189, 0.107, 0.9288], ["Al", 0.878, 0.8549, 0.7403], ["Al", 0.2566, 0.9694, 0.4909], ["Al", 0.3928, 0.9624, 0.8994], ["O", 0.765, 0.6891, 0.6275], ["Al", 0.39, 0.1056, 0.5278], ["Al", 0.4322, 0.1911, 0.8887], ["N", 0.1445, 0.0397, 0.6199], ["Al", 0.9542, 0.8878, 0.8363], ["Al", 0.4022, 0.385, 0.5261], ["N", 0.4443, 0.2703, 0.7091], ["Al", 0.6391, 0.0148, 0.5511], ["N", 0.5308, 0.7112, 0.6176], ["N", 0.5433, 0.6455, 0.8236], ["Al", 0.8655, 0.1037, 0.7977], ["Al", 0.7244, 0.4771, 0.7773], ["Al", 0.6452, 0.3865, 0.9139], ["N", 0.2401, 0.8199, 0.7443], ["Al", 0.3776, 0.3037, 0.8112], ["Al", 0.7951, 0.5593, 0.4897], ["O", 0.0159, 0.7451, 0.5116], ["Al", 0.2567, 0.7809, 0.9384], ["O", 0.8438, 0.7821, 0.6969], ["Al", 0.9847, 0.1344, 0.8783], ["O", 0.1412, 0.0615, 0.4716], ["O", 0.8938, 0.9782, 0.7118], ["Al", 0.2938, 0.5163, 0.7607], ["Al", 0.3478, 0.7469, 0.5149], ["Al", 0.2388, 0.7257, 0.7054], ["Al", 0.3882, 0.7304, 0.6312], ["O", 0.8591, 0.5811, 0.5393], ["Al", 0.8325, 0.9093, 0.6694], ["Al", 0.5992, 0.9895, 0.8694], ["O", 0.2554, 0.6726, 0.8454], ["Al", 0.9731, 0.261, 0.6655], ["Al", 0.447, 0.2037, 0.6596], ["Al", 0.605, 0.2021, 0.506], ["N", 0.0773, 0.3483, 0.8117], ["N", 0.5841, 0.4657, 0.7624], ["Al", 0.9287, 0.7049, 0.5511], ["Al", 0.0499, 0.493, 0.7934], ["N", 0.8499, 0.8331, 0.5477], ["Al", 0.6489, 0.7443, 0.6488], ["Al", 0.9383, 0.4593, 0.6577], ["O", 0.7855, 0.9018, 0.9031], ["N", 0.8796, 0.3279, 0.9777], ["Al", 0.8538, 0.6284, 0.8433], ["Al", 0.4458, 0.4347, 0.6214], ["Al", 0.9981, 0.0784, 0.7296], ["Al", 0.1995, 0.3494, 0.6341], ["O", 0.4073, 0.6113, 0.75], ["O", 0.2597, 0.4433, 0.5363], ["N", 0.152, 0.6079, 0.6963], ["N", 0.3609, 0.8805, 0.6288], ["Al", 0.2193, 0.9185, 0.6417], ["Al", 0.3251, 0.9079, 0.5773], ["N", 0.4765, 0.8538, 0.7188], ["Al", 0.0111, 0.6408, 0.9341], ["N", 0.6634, 0.1215, 0.4663], ["Al", 0.3188, 0.3426, 0.6938], ["N", 0.1079, 0.9956, 0.7548], ["N", 0.092, 0.8327, 0.8245], ["O", 0.7527, 0.5479, 0.82], ["Al", 0.5309, 0.7901, 0.8317], ["O", 0.6547, 0.2754, 0.842], ["O", 0.5724, 0.5018, 0.6346], ["Al", 0.3377, 0.7868, 0.8556], ["Al", 0.721, 0.948, 0.7954], ["N", 0.1113, 0.2055, 0.8828], ["Al", 0.1713, 0.9278, 0.7136], ["Al", 0.5994, 0.9849, 0.6376], ["N", 0.6985, 0.1338, 0.9715], ["Al", 0.1645, 0.7034, 0.5841], ["N", 0.9559, 0.1737, 0.7653], ["Al", 0.8612, 0.4199, 0.9327], ["N", 0.2551, 0.8673, 0.8938], ["N", 0.0131, 0.9878, 0.5397], ["O", 0.6206, 0.7318, 0.9521], ["N", 0.6427, 0.9152, 0.5089], ["N", 0.3608, 0.6806, 0.6795], ["Al", 0.5217, 0.8106, 0.9278], ["Al", 0.8977, 0.6404, 0.6268], ["Al", 0.6391, 0.5755, 0.8552], ["Al", 0.6587, 0.2386, 0.7956], ["Al", 0.1969, 0.299, 0.538], ["Al", 0.7856, 0.6388, 0.7018], ["Al", 0.976, 0.3487, 0.4956], ["Al", 0.4101, 0.9541, 0.6771], ["Al", 0.1071, 0.4658, 0.7082], ["N", 0.4684, 0.7303, 0.4829], ["N", 0.7829, 0.0707, 0.5426], ["Al", 0.6479, 0.3858, 0.6217], ["Al", 0.8468, 0.4583, 0.5677], ["Al", 0.0369, 0.8421, 0.6221], ["N", 0.8561, 0.352, 0.6809], ["O", 0.7186, 0.2835, 0.519], ["Al", 0.5932, 0.6549, 0.4985], ["N", 0.924, 0.6018, 0.6767], ["Al", 0.6309, 0.8443, 0.7148], ["O", 0.906, 0.9437, 0.9709], ["N", 0.7759, 0.3077, 0.9095], ["O", 0.3732, 0.4431, 0.4781], ["O", 0.3293, 0.0932, 0.9124], ["N", 0.4235, 0.838, 0.548], ["N", 0.9944, 0.5785, 0.8322], ["O", 0.9009, 0.1193, 0.9228], ["Al", 0.8649, 0.3953, 0.7314], ["N", 0.8994, 0.4603, 0.4718], ["N", 0.2326, 0.0314, 0.835], ["Al", 0.0364, 0.1105, 0.5058], ["Al", 0.164, 0.3247, 0.8576], ["Al", 0.104, 0.693, 0.8417], ["N", 0.2737, 0.0166, 0.545], ["N", 0.7408, 0.6618, 0.8828], ["Al", 0.8157, 0.2148, 0.9488], ["N", 0.6334, 0.6925, 0.7002], ["Al", 0.6407, 0.405, 0.5286], ["Al", 0.1388, 0.0513, 0.5668], ["N", 0.2828, 0.2345, 0.6569], ["N", 0.6398, 0.5104, 0.492], ["Al", 0.0022, 0.0733, 0.6357], ["N", 0.4467, 0.4861, 0.5699], ["Al", 0.2685, 0.5295, 0.8352], ["Al", 0.7535, 0.8067, 0.8693], ["N", 0.0015, 0.9742, 0.8775], ["Al", 0.4956, 0.8792, 0.5], ["O", 0.6894, 0.0955, 0.8852], ["Al", 0.8779, 0.9701, 0.5702], ["Al", 0.0205, 0.2686, 0.5796], ["Al", 0.7227, 0.7894, 0.5261], ["O", 0.7969, 0.5339, 0.7371], ["N", 0.3946, 0.8087, 0.9575], ["N", 0.4092, 0.007, 0.4842], ["N", 0.0106, 0.4286, 0.7464], ["N", 0.4985, 0.0664, 0.6606], ["Al", 0.7436, 0.6506, 0.9361], ["N", 0.7405, 0.7023, 0.4825], ["Al", 0.5229, 0.3451, 0.7452], ["N", 0.694, 0.4439, 0.5763], ["N", 0.8866, 0.1879, 0.841], ["Al", 0.1088, 0.8419, 0.7729], ["N", 0.0754, 0.3878, 0.6631], ["Al", 0.7591, 0.2192, 0.8677], ["N", 0.7923, 0.338, 0.7767], ["Al", 0.3836, 0.0024, 0.82], ["O", 0.7161, 0.0952, 0.7908], ["Al", 0.4897, 0.5502, 0.7895], ["O", 0.5501, 0.9716, 0.9228], ["Al", 0.1495, 0.3173, 0.7655], ["N", 0.9511, 0.2016, 0.6177], ["O", 0.5239, 0.3026, 0.6288], ["N", 0.1381, 0.3447, 0.4876], ["N", 0.2636, 0.2222, 0.7752], ["N", 0.9997, 0.7706, 0.7475], ["Al", 0.2275, 0.4723, 0.4846], ["O", 0.5355, 0.1175, 0.5398], ["N", 0.6546, 0.8848, 0.8363], ["N", 0.1621, 0.5938, 0.4621], ["N", 0.1142, 0.8308, 0.6712], ["N", 0.19, 0.4643, 0.871], ["Al", 0.216, 0.0758, 0.7828], ["O", 0.527, 0.3232, 0.513], ["N", 0.6224, 0.6938, 0.5494], ["N", 0.3273, 0.2573, 0.8576], ["N", 0.8757, 0.9305, 0.4673], ["O", 0.5853, 0.4706, 0.8818], ["N", 0.7286, 0.4976, 0.9478], ["O", 0.1732, 0.8475, 0.5926], ["N", 0.6132, 0.9335, 0.5912], ["O", 0.3367, 0.2466, 0.5316], ["N", 0.922, 0.3404, 0.5477], ["Al", 0.265, 0.5759, 0.659], ["N", 0.0482, 0.1341, 0.6839], ["N", 0.3641, 0.03, 0.7679], ["Al", 0.5859, 0.5855, 0.5875], ["Al", 0.3089, 0.5552, 0.5663], ["N", 0.4018, 0.8504, 0.8111], ["N", 0.503, 0.2428, 0.7829], ["N", 0.2357, 0.6641, 0.5384], ["N", 0.2348, 0.4086, 0.7302], ["O", 0.9023, 0.5004, 0.611], ["N", 0.3688, 0.4579, 0.8037], ["O", 0.0726, 0.6769, 0.8902], ["Al", 0.8992, 0.9698, 0.9203], ["N", 0.3215, 0.44, 0.6511], ["Al", 0.1476, 0.9302, 0.8619], ["O", 0.1513, 0.342, 0.5875], ["Al", 0.9509, 0.8786, 0.5102], ["O", 0.7265, 0.8714, 0.7532], ["Al", 0.0215, 0.7008, 0.7006], ["Al", 0.4782, 0.6895, 0.712], ["Al", 0.753, 0.01, 0.4894], ["Al", 0.5474, 0.8039, 0.5766], ["Al", 0.1939, 0.119, 0.6643], ["Al", 0.3767, 0.8788, 0.7593], ["N", 0.4674, 0.0543, 0.8597], ["Al", 0.2389, 0.1382, 0.8733], ["N", 0.9233, 0.2011, 0.4863], ["N", 0.885, 0.6994, 0.9537], ["N", 0.6813, 0.8975, 0.668], ["O", 0.8667, 0.7752, 0.8389], ["Al", 0.0576, 0.5219, 0.8788], ["N", 0.9186, 0.9436, 0.6251], ["N", 0.1445, 0.6927, 0.9622], ["Al", 0.9363, 0.2875, 0.7993], ["N", 0.0088, 0.7072, 0.5968], ["O", 0.1815, 0.5605, 0.7895], ["N", 0.5352, 0.24, 0.9268], ["Al", 0.147, 0.7033, 0.4977], ["N", 0.9789, 0.498, 0.9205], ["N", 0.2682, 0.0015, 0.6851], ["N", 0.4703, 0.8151, 0.8805], ["Al", 0.3977, 0.1701, 0.7523], ["N", 0.1012, 0.1842, 0.5453], ["Al", 0.839, 0.2139, 0.5316], ["N", 0.2722, 0.6331, 0.6108], ["O", 0.8728, 0.9563, 0.8001]]}, "structure_after_r2scan": {"lattice_angstrom": [[12.219, 0.0, 0.0], [0.0, 12.219, 0.0], [0.0, 0.0, 35.258]], "sites_fractional": [["In", 0.9954, 0.9785, 0.4279], ["In", 0.1901, 0.2493, 0.4389], ["In", 0.0015, 0.5262, 0.4332], ["In", 0.2818, 0.7157, 0.4359], ["In", 0.5017, 0.0413, 0.4362], ["In", 0.7791, 0.2207, 0.4403], ["In", 0.5056, 0.4626, 0.444], ["In", 0.7671, 0.789, 0.4344], ["As", 0.1098, 0.385, 0.3876], ["As", 0.3557, 0.1484, 0.395], ["As", 0.1405, 0.8574, 0.3916], ["As", 0.3998, 0.6001, 0.3905], ["As", 0.6406, 0.3566, 0.3968], ["As", 0.8852, 0.1183, 0.3861], ["As", 0.6125, 0.8892, 0.3936], ["As", 0.8743, 0.6477, 0.3894], ["In", 0.0011, 0.2515, 0.3442], ["In", 0.2492, 0.0014, 0.3491], ["In", 0.0063, 0.7558, 0.3452], ["In", 0.253, 0.4995, 0.3471], ["In", 0.5016, 0.2552, 0.3489], ["In", 0.7454, 0.9969, 0.3468], ["In", 0.5029, 0.7506, 0.3482], ["In", 0.75, 0.502, 0.3504], ["As", 0.125, 0.125, 0.3032], ["As", 0.375, 0.375, 0.3032], ["As", 0.125, 0.625, 0.3032], ["As", 0.375, 0.875, 0.3032], ["As", 0.625, 0.125, 0.3032], ["As", 0.875, 0.375, 0.3032], ["As", 0.625, 0.625, 0.3032], ["As", 0.875, 0.875, 0.3032], ["In", 0.0, 0.0, 0.2599], ["In", 0.25, 0.25, 0.2599], ["In", 0.0, 0.5, 0.2599], ["In", 0.25, 0.75, 0.2599], ["In", 0.5, 0.0, 0.2599], ["In", 0.75, 0.25, 0.2599], ["In", 0.5, 0.5, 0.2599], ["In", 0.75, 0.75, 0.2599], ["As", 0.125, 0.375, 0.2166], ["As", 0.375, 0.125, 0.2166], ["As", 0.125, 0.875, 0.2166], ["As", 0.375, 0.625, 0.2166], ["As", 0.625, 0.375, 0.2166], ["As", 0.875, 0.125, 0.2166], ["As", 0.625, 0.875, 0.2166], ["As", 0.875, 0.625, 0.2166], ["In", 0.0, 0.25, 0.1733], ["In", 0.25, 0.0, 0.1733], ["In", 0.0, 0.75, 0.1733], ["In", 0.25, 0.5, 0.1733], ["In", 0.5, 0.25, 0.1733], ["In", 0.75, 0.0, 0.1733], ["In", 0.5, 0.75, 0.1733], ["In", 0.75, 0.5, 0.1733], ["As", 0.125, 0.125, 0.13], ["As", 0.375, 0.375, 0.13], ["As", 0.125, 0.625, 0.13], ["As", 0.375, 0.875, 0.13], ["As", 0.625, 0.125, 0.13], ["As", 0.875, 0.375, 0.13], ["As", 0.625, 0.625, 0.13], ["As", 0.875, 0.875, 0.13], ["In", 0.0073, 0.9924, 0.0876], ["In", 0.2606, 0.2497, 0.083], ["In", 0.9987, 0.5025, 0.0863], ["In", 0.2437, 0.7573, 0.0851], ["In", 0.498, 0.0028, 0.0844], ["In", 0.7502, 0.2471, 0.0871], ["In", 0.4998, 0.4959, 0.0864], ["In", 0.7518, 0.7453, 0.0855], ["As", 0.134, 0.3929, 0.0399], ["As", 0.3758, 0.1201, 0.0344], ["As", 0.1189, 0.8797, 0.0367], ["As", 0.3697, 0.6214, 0.0435], ["As", 0.6115, 0.3564, 0.0431], ["As", 0.8851, 0.1237, 0.0485], ["As", 0.6277, 0.8742, 0.0418], ["As", 0.8694, 0.615, 0.0401], ["In", 0.0024, 0.2571, 0.0041], ["In", 0.179, 0.0756, 0.998], ["In", 0.9597, 0.7831, 0.994], ["In", 0.196, 0.5738, 0.0013], ["In", 0.5324, 0.2198, 0.9895], ["In", 0.7658, 0.0006, 0.0032], ["In", 0.4826, 0.7578, 0.0028], ["In", 0.7616, 0.4522, 0.0037], ["N", 0.2222, 0.812, 0.4844], ["Al", 0.6047, 0.0941, 0.9285], ["Al", 0.8659, 0.8445, 0.7382], ["Al", 0.2378, 0.9608, 0.4912], ["Al", 0.3773, 0.9494, 0.9001], ["O", 0.7528, 0.6833, 0.6236], ["Al", 0.3719, 0.0977, 0.5271], ["Al", 0.4159, 0.1778, 0.8888], ["N", 0.1251, 0.0282, 0.619], ["Al", 0.9381, 0.8735, 0.8361], ["Al", 0.3848, 0.3761, 0.5255], ["N", 0.4269, 0.2591, 0.7085], ["Al", 0.6207, 0.0068, 0.5497], ["N", 0.5165, 0.7028, 0.6171], ["N", 0.5259, 0.6331, 0.8225], ["Al", 0.8504, 0.0896, 0.7973], ["Al", 0.7031, 0.4675, 0.7758], ["Al", 0.6258, 0.3694, 0.913], ["N", 0.2269, 0.8043, 0.7445], ["Al", 0.3612, 0.2872, 0.8112], ["Al", 0.7783, 0.5521, 0.4884], ["O", 0.9968, 0.736, 0.5098], ["Al", 0.2418, 0.7742, 0.9391], ["O", 0.8258, 0.7757, 0.6953], ["Al", 0.9686, 0.1204, 0.8778], ["O", 0.1209, 0.048, 0.4716], ["O", 0.8778, 0.9699, 0.7108], ["Al", 0.2724, 0.487, 0.7626], ["Al", 0.3286, 0.7386, 0.5162], ["Al", 0.2602, 0.6778, 0.7211], ["Al", 0.373, 0.7202, 0.6319], ["O", 0.8413, 0.5724, 0.5379], ["Al", 0.8162, 0.9022, 0.6681], ["Al", 0.582, 0.9773, 0.8688], ["O", 0.2399, 0.6588, 0.8455], ["Al", 0.957, 0.2535, 0.6651], ["Al", 0.4276, 0.1923, 0.6591], ["Al", 0.5889, 0.1948, 0.5046], ["N", 0.0591, 0.3328, 0.8117], ["N", 0.5615, 0.4623, 0.759], ["Al", 0.9097, 0.6973, 0.55], ["Al", 0.0318, 0.4778, 0.7939], ["N", 0.8309, 0.8256, 0.5457], ["Al", 0.6392, 0.7361, 0.6468], ["Al", 0.9225, 0.452, 0.6578], ["O", 0.7727, 0.8856, 0.9032], ["N", 0.8658, 0.3173, 0.9763], ["Al", 0.8355, 0.6151, 0.8428], ["Al", 0.4256, 0.4245, 0.621], ["Al", 0.9851, 0.0657, 0.7282], ["Al", 0.1814, 0.339, 0.6339], ["O", 0.3661, 0.6, 0.7503], ["O", 0.2433, 0.4349, 0.5353], ["N", 0.1468, 0.5957, 0.6994], ["N", 0.3428, 0.8687, 0.6283], ["Al", 0.1986, 0.9036, 0.6411], ["Al", 0.3052, 0.8986, 0.5772], ["N", 0.4647, 0.8389, 0.7179], ["Al", 0.9985, 0.6261, 0.935], ["N", 0.6474, 0.1145, 0.4646], ["Al", 0.3, 0.3285, 0.693], ["N", 0.0941, 0.9811, 0.7531], ["N", 0.0758, 0.8187, 0.8243], ["O", 0.7343, 0.5342, 0.8193], ["Al", 0.5145, 0.7778, 0.8317], ["O", 0.6389, 0.2593, 0.8412], ["O", 0.5526, 0.4919, 0.633], ["Al", 0.3221, 0.7742, 0.8557], ["Al", 0.7071, 0.9338, 0.795], ["N", 0.096, 0.1904, 0.8826], ["Al", 0.1534, 0.9017, 0.7115], ["Al", 0.5808, 0.9759, 0.6366], ["N", 0.6857, 0.1229, 0.9707], ["Al", 0.1467, 0.6952, 0.5842], ["N", 0.9414, 0.1621, 0.7647], ["Al", 0.8424, 0.4075, 0.9319], ["N", 0.2397, 0.8556, 0.8935], ["N", 0.9939, 0.9804, 0.5387], ["O", 0.6047, 0.7207, 0.9521], ["N", 0.6237, 0.9076, 0.5073], ["N", 0.3542, 0.6629, 0.6796], ["Al", 0.5072, 0.8003, 0.9276], ["Al", 0.8841, 0.6332, 0.6262], ["Al", 0.6217, 0.5624, 0.8547], ["Al", 0.6431, 0.2239, 0.7949], ["Al", 0.1792, 0.2914, 0.5373], ["Al", 0.7792, 0.632, 0.7024], ["Al", 0.9591, 0.3428, 0.4948], ["Al", 0.3903, 0.9415, 0.6761], ["Al", 0.0914, 0.4542, 0.7085], ["N", 0.4446, 0.7223, 0.4812], ["N", 0.7637, 0.0641, 0.5408], ["Al", 0.6263, 0.3758, 0.6197], ["Al", 0.8289, 0.4513, 0.5675], ["Al", 0.0146, 0.838, 0.6204], ["N", 0.8411, 0.3442, 0.681], ["O", 0.702, 0.2773, 0.517], ["Al", 0.5732, 0.6477, 0.4968], ["N", 0.9155, 0.5962, 0.6761], ["Al", 0.6204, 0.8348, 0.7136], ["O", 0.8965, 0.9317, 0.9699], ["N", 0.7593, 0.2951, 0.9086], ["O", 0.3559, 0.4327, 0.4767], ["O", 0.3131, 0.0807, 0.9124], ["N", 0.4055, 0.8302, 0.5475], ["N", 0.9766, 0.5657, 0.8319], ["O", 0.8852, 0.1068, 0.9219], ["Al", 0.8485, 0.3853, 0.7312], ["N", 0.8836, 0.4539, 0.4697], ["N", 0.2163, 0.0178, 0.8339], ["Al", 0.0183, 0.103, 0.5053], ["Al", 0.1502, 0.3078, 0.8572], ["Al", 0.0875, 0.6799, 0.8422], ["N", 0.2566, 0.0089, 0.5445], ["N", 0.7241, 0.6487, 0.8823], ["Al", 0.802, 0.2035, 0.9481], ["N", 0.6265, 0.6826, 0.698], ["Al", 0.623, 0.3979, 0.527], ["Al", 0.1205, 0.0433, 0.5662], ["N", 0.265, 0.2216, 0.6558], ["N", 0.6219, 0.5032, 0.4901], ["Al", 0.9839, 0.0661, 0.6348], ["N", 0.4279, 0.4771, 0.5691], ["Al", 0.2517, 0.517, 0.835], ["Al", 0.7372, 0.794, 0.8689], ["N", 0.9861, 0.961, 0.8769], ["Al", 0.4751, 0.8726, 0.4998], ["O", 0.6742, 0.0811, 0.8847], ["Al", 0.8579, 0.9628, 0.5689], ["Al", 0.0036, 0.2621, 0.5789], ["Al", 0.7028, 0.7814, 0.5248], ["O", 0.7821, 0.5242, 0.737], ["N", 0.3796, 0.8056, 0.9573], ["N", 0.3905, 0.9992, 0.4833], ["N", 0.9943, 0.4142, 0.7468], ["N", 0.4788, 0.0548, 0.6599], ["Al", 0.7251, 0.6377, 0.936], ["N", 0.7214, 0.6945, 0.4808], ["Al", 0.5059, 0.3355, 0.7441], ["N", 0.6752, 0.436, 0.5747], ["N", 0.8709, 0.1744, 0.8402], ["Al", 0.0942, 0.8296, 0.7727], ["N", 0.0585, 0.38, 0.6626], ["Al", 0.7427, 0.2046, 0.8673], ["N", 0.7716, 0.3252, 0.7752], ["Al", 0.3676, 0.9886, 0.82], ["O", 0.7019, 0.0814, 0.7895], ["Al", 0.4676, 0.5388, 0.7892], ["O", 0.5352, 0.9595, 0.9224], ["Al", 0.1288, 0.2981, 0.7652], ["N", 0.934, 0.1953, 0.6169], ["O", 0.5037, 0.2921, 0.6274], ["N", 0.1207, 0.3387, 0.4866], ["N", 0.2479, 0.2079, 0.7755], ["N", 0.988, 0.7618, 0.745], ["Al", 0.2115, 0.4659, 0.4846], ["O", 0.518, 0.1101, 0.538], ["N", 0.6389, 0.8723, 0.836], ["N", 0.1513, 0.5875, 0.4613], ["N", 0.0848, 0.8231, 0.6678], ["N", 0.1686, 0.4494, 0.8693], ["Al", 0.2025, 0.06, 0.7815], ["O", 0.5098, 0.3159, 0.5109], ["N", 0.6012, 0.6861, 0.5476], ["N", 0.3097, 0.2445, 0.8579], ["N", 0.8605, 0.924, 0.4658], ["O", 0.5687, 0.4574, 0.8813], ["N", 0.712, 0.4853, 0.9471], ["O", 0.1589, 0.8388, 0.5908], ["N", 0.5945, 0.9265, 0.5898], ["O", 0.3191, 0.2382, 0.5302], ["N", 0.9047, 0.334, 0.5469], ["Al", 0.2494, 0.5679, 0.6595], ["N", 0.0311, 0.1263, 0.683], ["N", 0.3522, 0.0177, 0.7674], ["Al", 0.5666, 0.5768, 0.5865], ["Al", 0.2895, 0.5451, 0.5668], ["N", 0.3859, 0.8369, 0.8107], ["N", 0.4881, 0.2332, 0.7819], ["N", 0.2167, 0.6536, 0.5384], ["N", 0.2143, 0.3873, 0.7303], ["O", 0.8852, 0.4924, 0.6109], ["N", 0.3531, 0.4417, 0.8045], ["O", 0.0552, 0.6617, 0.8904], ["Al", 0.8851, 0.9572, 0.9196], ["N", 0.302, 0.4291, 0.6508], ["Al", 0.1321, 0.9171, 0.8612], ["O", 0.1351, 0.3347, 0.5868], ["Al", 0.9335, 0.8707, 0.509], ["O", 0.7141, 0.8595, 0.7525], ["Al", 0.0237, 0.696, 0.6981], ["Al", 0.4768, 0.68, 0.7076], ["Al", 0.7359, 0.0025, 0.4882], ["Al", 0.529, 0.7961, 0.5761], ["Al", 0.1761, 0.105, 0.6639], ["Al", 0.3637, 0.8672, 0.7587], ["N", 0.45, 0.0418, 0.8596], ["Al", 0.2235, 0.1225, 0.8727], ["N", 0.9066, 0.1947, 0.4855], ["N", 0.8703, 0.6855, 0.9548], ["N", 0.6649, 0.8887, 0.6661], ["O", 0.8493, 0.7617, 0.838], ["Al", 0.0366, 0.5083, 0.878], ["N", 0.8965, 0.9392, 0.6229], ["N", 0.1296, 0.6851, 0.9625], ["Al", 0.9169, 0.2752, 0.7996], ["N", 0.9913, 0.7009, 0.5951], ["O", 0.1643, 0.5419, 0.7902], ["N", 0.5219, 0.2283, 0.9258], ["Al", 0.1299, 0.6957, 0.4971], ["N", 0.9609, 0.4855, 0.9202], ["N", 0.2475, 0.9851, 0.6844], ["N", 0.4553, 0.8015, 0.8804], ["Al", 0.3827, 0.1584, 0.7518], ["N", 0.0838, 0.1768, 0.5444], ["Al", 0.8216, 0.2077, 0.5308], ["N", 0.2549, 0.6249, 0.6111], ["O", 0.8586, 0.9438, 0.8]]}, "definitions": "The barrier for holes is the channel's valence edge less the insulator's, and that for electrons is the insulator's conduction edge less the channel's. By our own rule, the glass's valence edge passes over one filled level for every 20 anions, which in oxides usually puts it 0.2 to 0.7 eV under the highest, and with nitrogen can put it further. Its conduction edge passes over up to as many empty levels that are spread over fewer than ten atoms.", "run_times": ["r²SCAN and HSE06 on the channel's crystal in our DFT code (8 atoms): 52 s on 16 vCPUs (AMD EPYC).", "melt, quench and vibrations of the glass with PET-MAD, 6 runs (135 atoms): 2,981 to 3,969 s each on 4 vCPUs (AMD EPYC).", "r²SCAN relaxation of the glass in our DFT code, 6 runs (135 atoms): 101 to 313 s each on 16 vCPUs (AMD EPYC, Intel Xeon).", "levels of the glass in our DFT code, once with HSE06 and twice with dielectric-dependent PBE0, 6 runs (135 atoms): 125 to 267 s each on 16 vCPUs (AMD EPYC).", "melt and quench of the insulator on the channel with PET-MAD, 10 runs (306 atoms): 746 to 2,003 s each on 16 vCPUs (AMD EPYC, Intel Xeon).", "r²SCAN relaxation of the stack in our DFT code, 10 runs (306 atoms): 301 to 736 s each on 16 vCPUs (AMD EPYC, Intel Xeon)."]}